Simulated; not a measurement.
{"property": "capture of carriers at a defect's level", "host": "silicon", "formula": "Si", "space_group": "Fd-3m", "defect": "an interstitial H", "symbol": "H_i", "level": "(0/-1)", "method": "Every value is calculated by DFT, and not measured, in our plane-wave PAW DFT code. Each is under its method's name: the screened hybrid HSE06; DD-r²SCAN, which is r²SCAN with a share of 1/ε∞ = 0.089 of unscreened exact exchange; the middle-range hybrid HISS; or plain r²SCAN, whose gap is too narrow. The cell has 216 sites, on r²SCAN's lattice, with a shifted 2×2×2 k-mesh and smooth cutoffs centred on 480 eV (HSE06 and HISS) and 510 eV (DD-r²SCAN and r²SCAN). Each charge's start came from a search of many sites, shapes and spins in r²SCAN and HSE06, on an earlier build. HSE06 relaxed those starts. To find two states that a downhill path joins, one charge's structure is then given the other charge and relaxed. Each method relaxed both states at those spins, and followed each along the line through the minima, with closed shells kept unpolarised. Lower electronic states were searched for at both minima's structures, and not at the other points. The points take a looser SCF tolerance than the default, which moved a test's energy by under 0.2 meV. Where the carrier leaves its orbital on the defect, the difference of the two curves is extended as a straight line. Levels have Kumagai and Oba's correction (Phys. Rev. B 89, 195205), and count from that method's own band edges. Cross-sections follow Alkauskas, Yan and Van de Walle (Phys. Rev. B 90, 075202), on each method's anharmonic curves. All take HSE06's electron–phonon coupling with the bands within 26 meV of the edge, uncorrected for the cell's charge, and a point charge's Sommerfeld factor at HSE06's harmonic mean mass. That analysis is by our own code. There is no spin–orbit coupling, dispersion term, vibrational entropy or narrowing of the gap by vibrations.", "lab_check": {"result": "This kind missed most of the marks that were set before it was compared with measurements. Only its levels passed. The figures are HSE06's, mostly for Si, Ge and GaN, and no gate oxide or silicon nitride was checked.", "levels": "Passed in HSE06 and DD-r²SCAN, and missed in the other two. 55 of 57 were found, and missed by 0.13 eV on average (10% of the gap), and by up to 0.67. DD-r²SCAN's missed by 0.13, HISS's by 0.18 and r²SCAN's by 0.28. Differences within a host missed by 0.14 eV, which is 90% of their mean size, though those over 0.2 eV had the right sign in 93% of pairs. The only three in oxides (Ga₂O₃ and ZnO) were all about 0.4 eV too shallow (34 to 71% of their depth). HSE06's gaps of GaN and AlN are 8% too narrow, and the other hybrids' 5 to 16% too wide. Oxides' gaps may be further off.", "relaxation_energies": "Missed. 20 were too large by 0.17 eV on average (53% of the measured mean), as an offset and not a factor, and the other hybrids' were larger still. In GaN about 0.07 eV of that comes from how the measured ones are defined. Changes within a host were good to 28%, and those over 0.1 eV had the right sign in 96% of pairs. Ten phonon energies were 37% too low, largely as they leave out the ions beyond the cell.", "light": "Missed. All 16 energies were too low, by 0.45 eV on average (17%; DD-r²SCAN's missed by 12% and HISS's by 11%) and by up to 1.3 in ZnO, though changes over 0.2 eV within a host all had the right sign. Ten widths in GaN were within 11% on average, but their order was unreliable.", "cross_sections": "Missed badly. 30 of 44 got a value. The 16 that release under three times their relaxation energy were off by a median factor of 10, and by up to 10⁵. The other 14 were off by a median factor of about 6,000, and by up to 10¹⁰ or more, nearly all too low, as were all 7 at attractive centres.", "barriers": "Missed. The cross-sections' own had a value for only 11, which missed by 0.02 eV on average, or as much as their size. Of the 16 classical barriers on the curves, 8 were under 0.1 eV, and the rest were 0.12 to 2.3 eV. So a high barrier or a small cross-section here doesn't show that the real capture is slow."}, "known_error": "A random sample, of 69 levels of 25 defects, was repeated in HSE06 in a cell about twice as large, at one k-point. In gaps over 2 eV the levels moved by 0.3% of the gap on average, the relaxation energies by 1.5% of their mean and the barriers by 5% of theirs. In narrower gaps those were 1.3%, 7% and 27%, the last mostly in a few cases. Cross-sections typically moved under twofold, but at worst by over 10⁵ (in Ge). By the later, fuller set of those repeats, about one in nine distances between the minima, and one in seven Huang–Rhys factors, moved by 10% or more. Searching 26 crossings in all coordinates changed their barriers by about 20% of their mean, and lowered 5 by over 0.1 eV. In a small cell, VASP's HSE06 repeated 172 sums of the two relaxation energies to 0.3% of their mean in the wider gaps, and to 0.5% in the narrower. In one more it ended in another electronic state, and was 55% higher. A barrier that rests on an extended curve is rough. Searching 61 defects again, with three times the random moves, found a lower state at 7 of their 183 stable charges (4%).", "definitions": "Q is the mass-weighted distance along the straight line from the higher charge's minimum (x = 0) to the lower's (x = 1). A charge's relaxation energy is its energy at the other's structure above its own minimum. Its phonon energy is from the cell's curvature along Q about that minimum, and its Huang–Rhys factor counts the phonons in its relaxation. A barrier on the curves is the least classical energy at which the two states meet, with the carrier at its band's edge. Tunnelling or a crossing off the line can make a real activation energy far lower, and a repulsive centre's field adds to it. Marcus's is (released − λ)²/4λ, for the mean relaxation energy λ, where the two are within twofold. A capture is inverted if it releases more than the final charge's relaxation energy. Light's energies are vertical ones, between the level and that band's edge. They're given where they lie in the gap and both charges keep the carrier on the defect, and don't show that it glows. A width is at half height, for a Gaussian. It takes one vibration along the line for all those in the cell, and so is narrower than they would give wherever soft and stiff ones both take part. A cross-section is for direct capture by many phonons alone, into one final structure, and is the coefficient over √(3kT/m), with the density-of-states mass. It leaves out capture through excited or hydrogen-like states, other vibrations, Auger capture and light, so a real one can be far larger. The carrier is taken to be in its band, though many oxides trap holes by themselves. A host's atom between the sites, with an empty site beside it, has sometimes just swung aside by about 1 Å, with its bonds whole. A small v is a vacancy.", "notes_with_values_in_HSE06_unless_they_name_another_method": ["Some of these results are doubtful; see the notes after them."], "band_gap_eV": {"HSE06": 1.14, "DD-r²SCAN": 1.15, "HISS": 1.42, "r²SCAN": 0.77}, "level_above_valence_band_eV": {"HSE06": 0.48, "DD-r²SCAN": 0.5, "HISS": 0.69, "r²SCAN": 0.29}, "distance_between_the_minima_u½Å": {"HSE06": 1.4, "DD-r²SCAN": 1.41, "HISS": 1.47, "r²SCAN": 1.3}, "longest_move_of_an_atom_Å": {"HSE06": 0.25, "DD-r²SCAN": 0.25, "HISS": 0.25, "r²SCAN": 0.23}, "states": [{"charge": 0, "net_spin_μB": 1, "structure_in_HSE06": "One H lies between the sites, with 1 Si at 1.66 Å.", "relaxation_energy_eV": {"HSE06": 0.14, "DD-r²SCAN": 0.14, "HISS": 0.16, "r²SCAN": 0.12}, "phonon_energy_meV": {"HSE06": 26, "DD-r²SCAN": 26, "HISS": 26, "r²SCAN": 26}, "Huang_Rhys_factor": {"HSE06": 5.5, "DD-r²SCAN": 5.5, "HISS": 6.1, "r²SCAN": 4.6}}, {"charge": -1, "net_spin_μB": 0, "structure_in_HSE06": "One H lies between the sites, with 1 Si at 1.72 Å.", "relaxation_energy_eV": {"HSE06": 0.16, "DD-r²SCAN": 0.15, "HISS": 0.18, "r²SCAN": 0.13}, "phonon_energy_meV": {"HSE06": 26, "DD-r²SCAN": 26, "HISS": 26, "r²SCAN": 26}, "Huang_Rhys_factor": {"HSE06": 6.1, "DD-r²SCAN": 6.0, "HISS": 6.8, "r²SCAN": 5.1}}], "electron_capture": {"reaction": "H_i(0) + e⁻ → H_i(-1)", "centre": "neutral", "energy_released_eV": {"HSE06": 0.66, "DD-r²SCAN": 0.64, "HISS": 0.73, "r²SCAN": 0.48}, "barrier_on_the_curves_eV": {"HSE06": 0.54, "DD-r²SCAN": 0.59, "HISS": 0.58, "r²SCAN": 0.31}, "Marcus's_barrier_eV": {"HSE06": 0.44, "DD-r²SCAN": 0.42, "HISS": 0.47, "r²SCAN": 0.25}, "emitted_light_eV": {"HSE06": 0.5, "DD-r²SCAN": 0.49, "HISS": 0.56, "r²SCAN": 0.35}, "its_width_at_0_K_eV": {"HSE06": 0.15, "DD-r²SCAN": 0.15, "HISS": 0.16, "r²SCAN": 0.14}, "absorbed_light_that_frees_the_carrier_eV": {"HSE06": 0.8, "DD-r²SCAN": 0.78, "HISS": 0.89, "r²SCAN": 0.6}, "doubts_on_the_cross_section": "In HSE06 the capture releases over three times its relaxation energy, where one vibration gives far too little, and other routes usually take over.", "direct_multiphonon_cross_section_at_300_K_cm²": {"HSE06": 1.7e-19, "DD-r²SCAN": 1.2e-19, "HISS": 6.3e-20, "r²SCAN": 1.7e-17}, "its_range_among_the_hybrids_in_decades": 0.4, "in_HSE06": {"coupling_eV_per_u½Å": 0.023, "coupling_taken_at": "H_i(-1)", "Sommerfeld_factor_at_300_K": 1.0, "coefficient_at_300_K_cm³_per_s": 3.6e-12, "cross_section_cm²": {"150 K": 7.2e-21, "450 K": 1.7e-18}, "its_activation_energy_near_300_K_eV": 0.14}}, "hole_capture": {"reaction": "H_i(-1) + h⁺ → H_i(0)", "centre": "attractive", "energy_released_eV": {"HSE06": 0.48, "DD-r²SCAN": 0.5, "HISS": 0.69, "r²SCAN": 0.29}, "barrier_rests_on_an_extended_curve_in": "HSE06, DD-r²SCAN and r²SCAN", "barrier_on_the_curves_eV": {"HSE06": "0.3 to 0.7, by where the extension begins", "DD-r²SCAN": "0.3 to 1.0, by where the extension begins", "HISS": "not found, as the level stops moving", "r²SCAN": 0.09}, "Marcus's_barrier_eV": {"HSE06": 0.18, "DD-r²SCAN": 0.22, "HISS": 0.4, "r²SCAN": 0.05}, "emitted_light_eV": {"HSE06": 0.34, "DD-r²SCAN": 0.37, "HISS": 0.53, "r²SCAN": 0.17}, "its_width_at_0_K_eV": {"HSE06": 0.13, "DD-r²SCAN": 0.13, "HISS": 0.14, "r²SCAN": 0.11}, "absorbed_light_that_frees_the_carrier_eV": {"HSE06": 0.64, "DD-r²SCAN": 0.66, "HISS": 0.87, "r²SCAN": 0.43}, "doubts_on_the_cross_section": "An attractive centre often captures much faster through its hydrogen-like states.", "direct_multiphonon_cross_section_at_300_K_cm²": {"r²SCAN": 3.1e-14}, "in_HSE06": {"coupling_eV_per_u½Å": 0.031, "coupling_taken_at": "H_i(0)", "Sommerfeld_factor_at_300_K": 6.9}}, "agreement_between_methods": {"the_level_lies": {"in the gap's lower half": "HSE06, DD-r²SCAN, HISS and r²SCAN"}, "the_electron's_capture_is": {"inverted": "HSE06, DD-r²SCAN, HISS and r²SCAN"}, "the_hole's_capture_is": {"inverted": "HSE06, DD-r²SCAN, HISS and r²SCAN"}, "range_of_λ_among_the_hybrids_as_percent_of_its_mean": 14}, "atoms_in_HSE06": {"orbital_that_takes_the_carrier": "By Löwdin's projections at x = 0.5 and one k-point, which can make like atoms differ, it has 24% on H1 (mostly s), 21% on Si11 (mostly p), 6% on Si3 (mostly p), 6% on Si4 (mostly p) and 5% on Si2 (mostly p), and 8% on the half of the atoms that is furthest from the defect.", "bonds_and_near_distances_that_change_most_Å_from_0_to_-1": ["Si1–H1 1.656 → 1.718", "Si1–Si11 2.480 → 2.532", "Si1–Si3 2.372 → 2.336", "Si2–Si1 2.372 → 2.336", "Si1–Si4 2.371 → 2.335", "Si5–Si2 2.355 → 2.347"], "columns": "atom | place at x = 0, in Å from the defect's middle | move to x = 1, in Å | moments at x = 0 and 1, in μB", "nearest_atoms": ["H1 | 0.00 0.00 0.00 | -0.15 -0.14 0.15 | 0.18 0.00", "Si1 | 0.95 0.96 -0.95 | -0.11 -0.11 0.11 | 0.10 0.00", "Si2 | 2.46 -0.34 0.34 | 0.01 0.00 0.00 | 0.06 0.00", "Si3 | -0.34 -0.34 -2.46 | 0.00 0.00 -0.01 | 0.06 0.00", "Si4 | -0.34 2.46 0.34 | 0.00 0.01 0.00 | 0.05 0.00", "Si5 | 1.06 -1.68 1.68 | -0.01 0.01 -0.01 | 0.01 0.00", "Si6 | -1.68 -1.68 -1.06 | 0.01 0.01 0.01 | 0.01 0.00", "Si7 | -1.68 1.06 1.68 | 0.01 -0.01 -0.01 | 0.01 0.00", "Si8 | -0.31 -3.02 0.31 | 0.00 0.00 0.00 | 0.01 0.00", "Si9 | -0.31 -0.31 3.03 | 0.00 0.00 0.00 | 0.01 0.00", "Si10 | -3.03 -0.31 0.31 | 0.00 0.00 0.00 | 0.01 0.00", "Si11 | 2.39 2.39 -2.39 | -0.08 -0.08 0.08 | 0.16 0.00"]}, "curves_in_HSE06": {"columns": "x | Q in u½Å | the cell's energy in eV above its own minimum, of H_i(0) | of H_i(-1). Brackets mark a point that the curve leaves out, as one charge's electrons are changing their state there or before it, and a dash one that wasn't obtained.", "points": ["-3.88 | -5.44 | 2.577 | (3.466)", "-2.85 | -4.00 | 1.397 | (2.231)", "-1.90 | -2.66 | 0.610 | 1.297", "-0.97 | -1.35 | 0.152 | 0.607", "0.00 | 0.00 | 0.000 | 0.159", "0.25 | 0.35 | 0.009 | 0.090", "0.50 | 0.70 | 0.037 | 0.040", "0.75 | 1.05 | 0.082 | 0.010", "1.00 | 1.40 | 0.141 | 0.000", "1.93 | 2.71 | 0.474 | 0.142", "2.91 | 4.08 | (1.004) | 0.603", "3.90 | 5.47 | – | 1.400", "4.95 | 6.93 | – | 2.595"]}, "host_crystal": {"primitive_cell_Å": ["0.0000 2.7221 -2.7221", "-2.7221 -2.7221 0.0000", "0.0000 2.7221 2.7221"], "supercell_matrix": [[-3, -6, -3], [-3, 0, 3], [-3, 0, -3]], "nearest_image_Å": 16.3, "means_over_directions_in_HSE06": {"optical_permittivity": 11.22, "static_permittivity": 11.2}, "masses_of_one_band_and_valley_in_HSE06": {"electron": {"density_of_states": 0.32, "harmonic_mean": 0.26}, "hole": {"density_of_states": 0.57, "harmonic_mean": 0.22}}}, "notes_on_the_results": {"notes_with_values_in_HSE06_unless_they_name_another_method": ["This H_i(0) lies 0.17 eV above the lowest that was found at that charge, and so is metastable. The level between the two charges' lowest states is at 0.65 eV from the valence band's edge.", "H_i(0) is never the lowest charge (a negative U), by at least 0.15 eV: +1 and -1 are equal at 0.80 eV from the valence band's edge.", "In DD-r²SCAN the range of the hole's barrier includes an extension from a point at which two orbitals seem to mix, which tends to be too high.", "In HISS the level stops moving along the line before it reaches the valence band. An excited state, which an extended curve may follow, or other motions could still take it there, so this doesn't show that holes are captured slowly."]}, "run_times": ["HSE06 relaxation and search for lower electronic states in our DFT code, 4 runs (217 atoms): 38 to 60 s each on one H200.", "HSE06 in our DFT code: both charges' relaxations, the points of both curves, and the searches for lower electronic states (217 atoms): 563 s on one H200.", "HSE06 relaxation of the perfect supercell, and band edges in the primitive cell, in our DFT code (216 atoms): 28 s on one H200.", "HSE06 electron–phonon couplings with the band edges in our DFT code (217 atoms): 489 s on one H200.", "DD-r²SCAN in our DFT code: both charges' relaxations, the points of both curves, and the searches for lower electronic states (217 atoms): 619 s on one H200.", "DD-r²SCAN relaxation of the perfect supercell, and band edges in the primitive cell, in our DFT code (216 atoms): 21 s on one H200.", "HISS in our DFT code: both charges' relaxations, the points of both curves, and the searches for lower electronic states (217 atoms): 497 s on one H200.", "HISS relaxation of the perfect supercell, and band edges in the primitive cell, in our DFT code (216 atoms): 29 s on one H200.", "r²SCAN in our DFT code: both charges' relaxations, the points of both curves, and the searches for lower electronic states (217 atoms): 2,078 s on 32 vCPUs (AMD EPYC).", "r²SCAN relaxation of the perfect supercell, and band edges in the primitive cell, in our DFT code (216 atoms): 48 s on 32 vCPUs (AMD EPYC)."]}